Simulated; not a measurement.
{"material": "amorphous Mg₀.₇P₀.₃O₁.₄₅ on GaN", "family": "amorphous insulators on GaN and silicon carbide", "design": {"channel": "GaN", "host": "Mg", "guest": "P", "share": 0.3, "nitrogen": 0}, "what": "one cell of amorphous Mg₀.₇P₀.₃O₁.₄₅", "formula": "Mg33O68P14", "method": "Quenched from the melt with the learned potential PET-MAD, which also gave the vibrations, and relaxed with its cell in r²SCAN (our DFT code). The gap with vibrations is from one snapshot, so its difference from the gap at rest is noisy. A gap is at Γ. It passes over one filled level for every 20 anions, and up to as many empty ones that are spread over fewer than ten atoms. The optical permittivity is from r²SCAN in VASP.", "check_against_measurements": {"summary": "Barriers for holes were compared with 18 photoemission values from three groups, mostly of simple oxides on GaN. A change of insulator within one group's values was 0.63 eV off, against 1.03 eV for predicting no change, but among the metal oxides alone it was hardly better than predicting no change. Barriers for electrons failed the same check (1.6 eV off, no better than no change), and oxynitrides, the interface's own dipole and the other properties are unchecked.", "properties": {"barrier for holes": {"bar": "missed, with an error in a change of 0.63 eV, where 0.5 was allowed and predicting no change gives 1.03", "least_change_taken_as_resolved": "0.65 eV"}}, "failed": {"barrier for electrons": "an error in a change of 1.63 eV, against a bar of 0.50 and 1.60 for predicting no change"}}, "known_limit": "Against 12 measured cases on GaN and SiC, ten of this method's conduction edges were within about 0.8 eV, as often high as low. MgO's was about 3 eV too low, and that of an oxide of Al and Ti 1.5 eV too high. So a change in the barrier for electrons between insulators was no better than predicting none.", "caveats": ["By our own rule, a cell is partly crystallised if its cations' strongest Bragg peak is over half a perfect crystal's. Glassy ones have 0.15 to 0.4 of it, and some lie between.", "The hybrid's gaps of these glasses can miss those of real films by about 2 eV either way. Silica's is 9.9 eV against a measured 8.9 (Afanas'ev and Stesmans, 2000), and MgO's barriers on GaN are 2.3 eV for holes and 0.1 for electrons, against a measured 1.2 and 2.8 (Supardan and colleagues, 2019)."], "quench_ps": 14.7, "partly_crystallised": false, "density_g_cm3": 2.852, "optical_permittivity_zz": 2.523, "gap_ev": {"r2scan": 4.627, "hse06": 5.698, "dielectric_dependent_pbe0": 7.905, "dielectric_dependent_pbe0_with_vibrations": 7.63}, "cations": {"Mg": {"anions_around": 4.909, "median_bond_angstrom": 2.049}, "P": {"anions_around": 4.0, "median_bond_angstrom": 1.543}}, "largest_force_left_ev_angstrom": 0.03, "structure_from_learned_potential": {"lattice_angstrom": [[11.121, 0.0, 0.0], [0.0, 11.121, 0.0], [0.0, 0.0, 11.121]], "sites_fractional": [["O", 0.4111, 0.4972, 0.6455], ["O", 0.9877, 0.2487, 0.6457], ["O", 0.5557, 0.0994, 0.8625], ["O", 0.9994, 0.6297, 0.421], ["Mg", 0.1996, 0.9738, 0.0073], ["O", 0.3335, 0.1968, 0.6283], ["O", 0.2249, 0.8634, 0.864], ["Mg", 0.9599, 0.0428, 0.9026], ["Mg", 0.4833, 0.644, 0.7166], ["Mg", 0.3222, 0.8698, 0.5542], ["O", 0.6298, 0.2879, 0.983], ["Mg", 0.8442, 0.5453, 0.1066], ["Mg", 0.0295, 0.6965, 0.5953], ["O", 0.7211, 0.2392, 0.7916], ["Mg", 0.8155, 0.9956, 0.3519], ["O", 0.8681, 0.9871, 0.1782], ["Mg", 0.9427, 0.5592, 0.8697], ["P", 0.7046, 0.7594, 0.2869], ["Mg", 0.1645, 0.4001, 0.5589], ["Mg", 0.2028, 0.6635, 0.4377], ["O", 0.6065, 0.8323, 0.2272], ["O", 0.9844, 0.6421, 0.0202], ["O", 0.9512, 0.3721, 0.8199], ["O", 0.8667, 0.7838, 0.6089], ["Mg", 0.6292, 0.2763, 0.1637], ["Mg", 0.2083, 0.6104, 0.7451], ["O", 0.7856, 0.5003, 0.9303], ["O", 0.2903, 0.7823, 0.3231], ["O", 0.6503, 0.2898, 0.3413], ["O", 0.4947, 0.2997, 0.8034], ["O", 0.8063, 0.7135, 0.2023], ["Mg", 0.4291, 0.6725, 0.9761], ["O", 0.5796, 0.2231, 0.5483], ["P", 0.9409, 0.5089, 0.3997], ["P", 0.8299, 0.835, 0.731], ["O", 0.135, 0.9385, 0.2735], ["P", 0.406, 0.5156, 0.1585], ["Mg", 0.154, 0.6027, 0.0637], ["O", 0.1398, 0.346, 0.2352], ["O", 0.0317, 0.9149, 0.0033], ["O", 0.3891, 0.6331, 0.4583], ["O", 0.5445, 0.469, 0.4788], ["O", 0.6963, 0.4473, 0.1516], ["O", 0.311, 0.1087, 0.9503], ["Mg", 0.4686, 0.754, 0.3264], ["P", 0.6031, 0.2287, 0.8605], ["O", 0.4862, 0.8853, 0.4754], ["O", 0.2707, 0.5927, 0.9139], ["O", 0.3201, 0.4173, 0.4538], ["O", 0.9314, 0.917, 0.7797], ["P", 0.6791, 0.2155, 0.4537], ["P", 0.3463, 0.8563, 0.8013], ["Mg", 0.6899, 0.5725, 0.5318], ["P", 0.7785, 0.0466, 0.0841], ["O", 0.9452, 0.2442, 0.264], ["P", 0.0495, 0.2839, 0.7655], ["O", 0.1679, 0.2343, 0.4761], ["O", 0.737, 0.9493, 0.9969], ["O", 0.7587, 0.8343, 0.3928], ["O", 0.6241, 0.6899, 0.636], ["Mg", 0.8387, 0.3205, 0.9556], ["Mg", 0.823, 0.3259, 0.6708], ["O", 0.4602, 0.4341, 0.2557], ["Mg", 0.5553, 0.3705, 0.6455], ["O", 0.2414, 0.0253, 0.514], ["O", 0.0442, 0.6612, 0.7697], ["O", 0.6363, 0.6538, 0.3527], ["O", 0.8057, 0.5069, 0.4186], ["O", 0.0623, 0.1725, 0.8428], ["O", 0.6809, 0.1095, 0.1542], ["O", 0.9557, 0.4787, 0.2587], ["P", 0.2631, 0.1989, 0.0493], ["O", 0.8007, 0.2485, 0.5069], ["Mg", 0.6357, 0.4724, 0.3132], ["Mg", 0.9782, 0.2211, 0.4617], ["Mg", 0.6471, 0.8388, 0.5497], ["Mg", 0.0435, 0.7985, 0.8731], ["O", 0.9693, 0.0535, 0.4045], ["O", 0.2862, 0.8677, 0.1155], ["Mg", 0.9544, 0.7973, 0.1168], ["P", 0.2782, 0.1581, 0.5097], ["O", 0.3699, 0.1696, 0.4042], ["Mg", 0.3109, 0.3153, 0.2959], ["O", 0.0029, 0.4072, 0.4664], ["Mg", 0.3287, 0.4247, 0.9043], ["O", 0.2289, 0.3146, 0.9857], ["O", 0.1527, 0.807, 0.5302], ["O", 0.1169, 0.7347, 0.1885], ["Mg", 0.705, 0.5942, 0.788], ["P", 0.2096, 0.8326, 0.2225], ["O", 0.1523, 0.1273, 0.0993], ["Mg", 0.6172, 0.9337, 0.8711], ["O", 0.3731, 0.9652, 0.7229], ["O", 0.676, 0.08, 0.4161], ["P", 0.0095, 0.3499, 0.2041], ["O", 0.1692, 0.57, 0.5819], ["O", 0.4437, 0.4607, 0.0356], ["O", 0.271, 0.5239, 0.1725], ["O", 0.711, 0.9095, 0.7158], ["Mg", 0.3813, 0.1342, 0.7868], ["O", 0.1643, 0.3573, 0.7409], ["O", 0.8534, 0.1397, 0.0088], ["O", 0.341, 0.7483, 0.711], ["Mg", 0.5003, 0.0523, 0.4316], ["Mg", 0.6195, 0.479, 0.9928], ["Mg", 0.0289, 0.0798, 0.2256], ["O", 0.9672, 0.3734, 0.0759], ["O", 0.3557, 0.2203, 0.1483], ["O", 0.7105, 0.4595, 0.6676], ["P", 0.4121, 0.5057, 0.5039], ["O", 0.809, 0.7343, 0.8242], ["O", 0.5493, 0.5959, 0.8711], ["O", 0.4532, 0.8353, 0.8889], ["O", 0.4597, 0.6441, 0.1562], ["Mg", 0.0952, 0.9472, 0.4512]]}, "structure_after_r2scan": {"lattice_angstrom": [[10.707, -0.077, 0.04], [-0.077, 11.199, -0.071], [0.04, -0.071, 11.283]], "sites_fractional": [["O", 0.4109, 0.5004, 0.6478], ["O", 0.0208, 0.2823, 0.6426], ["O", 0.564, 0.0998, 0.8512], ["O", 0.0005, 0.6254, 0.4166], ["Mg", 0.2054, 0.9664, 0.0109], ["O", 0.3261, 0.1952, 0.6238], ["O", 0.2196, 0.8618, 0.8666], ["Mg", 0.9656, 0.0469, 0.8959], ["Mg", 0.4812, 0.6464, 0.7234], ["Mg", 0.3175, 0.8687, 0.5595], ["O", 0.6315, 0.2841, 0.981], ["Mg", 0.8353, 0.5536, 0.1072], ["Mg", 0.0241, 0.689, 0.6001], ["O", 0.7359, 0.2468, 0.7933], ["Mg", 0.8087, 0.0057, 0.3484], ["O", 0.8674, 0.9911, 0.1776], ["Mg", 0.9533, 0.5466, 0.8793], ["P", 0.698, 0.7702, 0.2921], ["Mg", 0.1618, 0.3894, 0.5565], ["Mg", 0.1945, 0.656, 0.4407], ["O", 0.5929, 0.8516, 0.2492], ["O", 0.9756, 0.6548, 0.0158], ["O", 0.9606, 0.3714, 0.8294], ["O", 0.8635, 0.7799, 0.6113], ["Mg", 0.596, 0.2716, 0.1621], ["Mg", 0.2038, 0.5991, 0.7454], ["O", 0.7858, 0.5015, 0.9343], ["O", 0.2801, 0.7678, 0.32], ["O", 0.6385, 0.287, 0.344], ["O", 0.4996, 0.2995, 0.8011], ["O", 0.7905, 0.7261, 0.1956], ["Mg", 0.4267, 0.6743, 0.9792], ["O", 0.5844, 0.2396, 0.5608], ["P", 0.9421, 0.5049, 0.3898], ["P", 0.8268, 0.8431, 0.7271], ["O", 0.1446, 0.9414, 0.2797], ["P", 0.3983, 0.5206, 0.1597], ["Mg", 0.1481, 0.6244, 0.0656], ["O", 0.1538, 0.3473, 0.2309], ["O", 0.0271, 0.9207, 0.9993], ["O", 0.3815, 0.6266, 0.4603], ["O", 0.5506, 0.4756, 0.4817], ["O", 0.6896, 0.4443, 0.1515], ["O", 0.3293, 0.0983, 0.9551], ["Mg", 0.4594, 0.7393, 0.3359], ["P", 0.6099, 0.2293, 0.8559], ["O", 0.478, 0.8735, 0.4709], ["O", 0.2614, 0.596, 0.9172], ["O", 0.3241, 0.4078, 0.4615], ["O", 0.9365, 0.9231, 0.771], ["P", 0.6709, 0.2183, 0.457], ["P", 0.3428, 0.8539, 0.8006], ["Mg", 0.6982, 0.58, 0.5353], ["P", 0.776, 0.0498, 0.0847], ["O", 0.9523, 0.2435, 0.2538], ["P", 0.0674, 0.2951, 0.7732], ["O", 0.1779, 0.2259, 0.4542], ["O", 0.73, 0.9499, 0.0024], ["O", 0.7646, 0.8411, 0.3933], ["O", 0.621, 0.6942, 0.6366], ["Mg", 0.8362, 0.3196, 0.9604], ["Mg", 0.8321, 0.33, 0.6636], ["O", 0.4463, 0.4392, 0.2577], ["Mg", 0.561, 0.3826, 0.6532], ["O", 0.2353, 0.0193, 0.5161], ["O", 0.0349, 0.6554, 0.7714], ["O", 0.6328, 0.6613, 0.3528], ["O", 0.8019, 0.5042, 0.4107], ["O", 0.074, 0.1741, 0.8307], ["O", 0.6765, 0.1127, 0.1571], ["O", 0.9591, 0.4776, 0.2501], ["P", 0.288, 0.1873, 0.0564], ["O", 0.8051, 0.2469, 0.5011], ["Mg", 0.6347, 0.4696, 0.315], ["Mg", 0.982, 0.2225, 0.4456], ["Mg", 0.6393, 0.8427, 0.5518], ["Mg", 0.0279, 0.7935, 0.876], ["O", 0.9693, 0.055, 0.4007], ["O", 0.2826, 0.8516, 0.1161], ["Mg", 0.937, 0.8123, 0.1115], ["P", 0.2838, 0.1473, 0.5038], ["O", 0.3848, 0.148, 0.403], ["Mg", 0.317, 0.3026, 0.3073], ["O", 0.0064, 0.4028, 0.4497], ["Mg", 0.3104, 0.4252, 0.91], ["O", 0.2439, 0.299, 0.9991], ["O", 0.1467, 0.8006, 0.5309], ["O", 0.0919, 0.7452, 0.1926], ["Mg", 0.7116, 0.5992, 0.7947], ["P", 0.2019, 0.828, 0.2258], ["O", 0.1775, 0.1164, 0.1146], ["Mg", 0.6191, 0.9337, 0.8672], ["O", 0.371, 0.962, 0.7237], ["O", 0.6642, 0.0823, 0.421], ["P", 0.0198, 0.3499, 0.1964], ["O", 0.1591, 0.5594, 0.5842], ["O", 0.4334, 0.4606, 0.0395], ["O", 0.2602, 0.5445, 0.1711], ["O", 0.7089, 0.9205, 0.7068], ["Mg", 0.3827, 0.1341, 0.7798], ["O", 0.1884, 0.3722, 0.7703], ["O", 0.8547, 0.139, 0.0076], ["O", 0.3336, 0.7462, 0.7116], ["Mg", 0.5038, 0.0101, 0.3701], ["Mg", 0.6132, 0.4739, 0.9927], ["Mg", 0.0378, 0.0788, 0.2292], ["O", 0.9803, 0.3723, 0.0697], ["O", 0.3907, 0.2128, 0.1507], ["O", 0.7264, 0.4703, 0.6695], ["P", 0.4125, 0.5043, 0.5084], ["O", 0.7968, 0.7558, 0.8285], ["O", 0.5466, 0.5922, 0.8729], ["O", 0.455, 0.8319, 0.8843], ["O", 0.4673, 0.6434, 0.1569], ["Mg", 0.086, 0.9394, 0.453]]}, "run_times": ["r²SCAN and HSE06 on the channel's crystal in our DFT code (4 atoms): 11 s on 16 vCPUs (Intel Xeon).", "melt, quench and vibrations of the glass with PET-MAD, 6 runs (115 atoms): 2,301 to 2,423 s each on 4 vCPUs (AMD EPYC).", "r²SCAN relaxation of the glass in our DFT code, 6 runs (115 atoms): 158 to 1,501 s each on 16 vCPUs (Intel Xeon).", "levels of the glass in our DFT code, once with HSE06 and twice with dielectric-dependent PBE0, 6 runs (115 atoms): 297 to 558 s each on 16 vCPUs (Intel Xeon).", "melt and quench of the insulator on the channel with PET-MAD, 10 runs (307 atoms): 1,488 to 4,299 s each on 16 vCPUs (AMD EPYC).", "r²SCAN relaxation of the stack in our DFT code, 10 runs (397 atoms): 454 to 1,631 s each on 16 vCPUs (Intel Xeon)."]}